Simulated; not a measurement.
{"formula": "CsPu2Cl7", "space_group": "Cmmm", "property": "Bader charges", "method": {"name": "r²SCAN+U (U = 1 eV on Pu), with Bader's analysis of the density", "program": "our DFT code", "known_error": "In our tests on over 100 crystals, our DFT code's and VASP's mean charges of an element differed by 0.01 e in the median, and by about 0.3 e at most, in perchlorates, where our DFT code's match a calculation with all the electrons."}, "notes": ["A Bader charge is not an oxidation state: in a salt it's usually smaller, and in an alloy it also counts how the atoms share the space.", "Our own script averages the atoms' charges, and gives any maximum of the density on a bond between two like atoms of a non-metal or metalloid to those atoms.", "The values leave out spin–orbit coupling.", "The remaining notes are on the crystal's structure and ground state.", "With spin–orbit coupling a gap in r²SCAN+U is usually too narrow, so it needn't be nearer the real one than the gap without.", "r²SCAN+U can choose the wrong magnetic order, or give one to a crystal that really has none."], "caution": "The crystal's structure or ground state is in some doubt; see the notes after the results.", "values": {"mean_charges_e": {"Cs": 0.92, "Pu": 2.09, "Cl": -0.73}, "mean_basin_volumes_Å3": {"Cs": 41.1, "Pu": 19.9, "Cl": 33.2}}, "structure": {"cell": {"a": 8.704, "b": 14.147, "c": 5.452}, "sites": [["Cs", "2a", 0, 0, 0], ["Pu", "4j", 0, 0.3046, 0.5], ["Cl", "2c", 0.5, 0, 0.5], ["Cl", "4i", 0, 0.292, 0], ["Cl", "8q", 0.1874, 0.1406, 0.5]], "relaxed_in": "r²SCAN+U (U = 1 eV on Pu)", "starting_structure": "a calculated one from the Open Quantum Materials Database"}, "ground_state": {"method": "r²SCAN+U", "program": "our DFT code", "energy_above_hull_meV_per_atom": 6, "magnetic_order": "antiferromagnetic"}, "notes_on_the_results": {"notes": ["The basins leave out 7% of the cell, where the density is under 0.001 electrons per bohr³.", "The remaining notes are on the crystal's structure and ground state.", "The ground state's moments on plutonium are the spins alone, without the orbital moments that spin–orbit coupling brings. The real moments on plutonium, and their order, may be quite different, or they may vanish."]}, "run_times": {"this_property": ["Our DFT code, r²SCAN+U single point with Bader charges (20 atoms, 90 k-points, spin-polarised): 1.8 min on 16 vCPUs (Intel Xeon)."]}}